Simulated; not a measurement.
{"formula": "ScPd6Bi", "space_group": "P4/mmm", "property": "orbital make-up of the electronic states", "method": {"name": "r²SCAN, with Löwdin's projections of the states", "program": "our DFT code", "known_error": "In our tests on 61 crystals, our DFT code and VASP agreed within 0.05 eV on a centre and 1 point on a share nine times in ten, but another choice of orbitals often changes a share by 10 to 60% of itself, and typically moves a centre by 0.1 eV, or by 0.3 for an early metal's d and 0.7 for a metal's p."}, "notes": ["Our DFT code projects the states on free atoms' orbitals, made orthogonal by Löwdin's method, and our own script averages over energy, so counts and shares are approximate.", "A shell's centre is the mean energy of the middle 80% of its filled states, over all its element's atoms, and its marks are the means around their 10% and 90% points. Its count includes its share of the bonds, so a formally empty shell has one too.", "Energies are from the Fermi level, and states are counted down to −12 eV, or −17 for Sc 3d, Bi 6s and Bi 6p. A shell may have gaps between its marks, so its centre is a mean and needn't be a level. Weight in a distant band can pull a mark far out, and the centre too.", "Densities of states are of both spins, and are converged to about 5%, except beside narrow peaks and in dips. Those at the Fermi level are averaged over about 0.1 eV, so beside a steep edge they take in its tail.", "The rest of the states lies in shells that aren't named, such as most elements' outer s, or in no orbital, as between the atoms. Most metals' empty p shells aren't projected on, so their neighbours' counts and shares take in part of that weight.", "The d shell of Sc is wide enough to take in part of the neighbours' states, so its weight in the filled states and at the Fermi level can be too high.", "These states are calculated without spin–orbit coupling, which would split Bi 6p."], "values": {"filled_shells": {"Sc 3d": {"electrons_per_atom": 1.6, "centre_eV": -2.81, "lower_mark_eV": -4.7, "upper_mark_eV": -1.0}, "Pd 4d": {"electrons_per_atom": 9.3, "centre_eV": -2.87, "lower_mark_eV": -4.6, "upper_mark_eV": -1.2}, "Bi 6s": {"electrons_per_atom": 1.7, "centre_eV": -11.35, "lower_mark_eV": -12.7, "upper_mark_eV": -2.4}, "Bi 6p": {"electrons_per_atom": 3.0, "centre_eV": -4.64, "lower_mark_eV": -6.2, "upper_mark_eV": -1.1}}, "states_at_the_fermi_level_per_eV_per_atom": 0.23, "mean_states_per_eV_per_atom_in_ranges_from_the_fermi_level": {"−1.5 to 0 eV": 0.79, "−0.3 to 0 eV": 0.24, "0 to 0.3 eV": 0.25, "0 to 1.5 eV": 0.4}, "shares_at_the_fermi_level_percent": {"Pd 4d": 48, "Bi 6p": 21, "Sc 3d": 8, "Bi 6s": 1, "the rest": 23}, "states_at_the_fermi_level_per_eV_per_atom_of_its_element": {"Sc 3d": 0.14, "Pd 4d": 0.14, "Bi 6s": 0.018, "Bi 6p": 0.38}}, "structure": {"cell": {"a": 4.031, "c": 8.086}, "sites": [["Sc", "1a", 0, 0, 0], ["Pd", "1c", 0.5, 0.5, 0], ["Pd", "1d", 0.5, 0.5, 0.5], ["Pd", "4i", 0, 0.5, 0.2409], ["Bi", "1b", 0, 0, 0.5]], "relaxed_in": "r²SCAN", "starting_structure": "a calculated one from the Alexandria database"}, "ground_state": {"method": "r²SCAN", "program": "our DFT code", "energy_above_hull_meV_per_atom": 0, "magnetic_order": "none"}, "notes_on_the_results": {"notes": ["Within 1.5 eV of the Fermi level the density of states, per eV and atom and averaged over about 0.1 eV, is highest (1.66) at the lower end of that range. Within 1.5 eV of the Fermi level it is lowest (0.22) at −0.05 eV."]}, "run_times": {"this_property": ["Our DFT code, r²SCAN single point with density of states (8 atoms, 405 k-points, 2,048-point k-mesh for the density of states): 51 s on 4 vCPUs (AMD EPYC)."]}}